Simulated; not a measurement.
{"formula": "PbTiO3", "space_group": "P4mm", "property": "a dopant's or impurity's charge states, levels and formation energy", "of": {"defect": "Mg on Ti's site"}, "series": ["Guests on Ti's site in PbTiO3 (P4mm)", "Mg on Ti's site in different crystals"], "results": {"r²SCAN": {"method": {"name": "r²SCAN supercell at one k-point, searched from several starting structures in PBEsol, corrected for its size, and set against HSE06's band edges, with the energies of the states that are stable or nearly so from a larger supercell of 115 atoms", "program": "VASP 6.6.1 for the supercells and the alignment of the band edges, and our DFT code for the host's permittivities, gap in HSE06 and competing phases, with our own scripts for the search, the relaxations and the size correction", "known_error": "As it's run here, against 16 measured levels of s and p elements on a site (12 in Si or Ge), this method was 0.09 eV off on average, or 7% of the gap (34% at worst), where guessing mid-gap is 31% off. That passed our mark. It gave no value for 2 more. The tests of the method as it's run here weren't blind: the calculation, and our rules for which values count, were refined after results on those cases had been seen, though nothing was fitted to them. Localised holes have come out as much as 0.8 eV too deep, which for Zn in Ga₂O₃ was 108% of the measured depth. Formation energies were checked only for 8 interstitial 3d metals in Si, and were 0.43 eV (16%) from measured ones on average, and mostly too low.", "formation_energies": "They are VASP's, all raised by 0.17 eV, which is our DFT code's difference from it on single points at a charge of −2, each with its own elements. That is because VASP's PAW files here are lighter."}, "values": {"host_band_gap_in_HSE06_eV": 3.06, "stable_charges": [0, -1, -2], "further_charges_may_be_stable": true, "transition_levels": [{"charges": "0/-1", "above_valence_band_eV": null, "below_conduction_band_eV": null}, {"charges": "-1/-2", "rests_on": "the carrier's orbital in the distorted cell without it, which avoids self-interaction", "above_valence_band_eV": 0.29, "below_conduction_band_eV": 2.77, "kind": "hole localised at the defect"}], "formation_energy_with_fermi_level_at_valence_band_top_eV": {"0": null, "-1": 2.48, "-2": 2.77}, "formation_energy_with_fermi_level_in_mid_gap_eV": -0.28, "growth_for_these_energies": {"favours_the_defect": "most", "chemical_potentials_from_elements_at_0_K_eV": {"Mg": -4.88, "Ti": -8.05}, "in_equilibrium_with": ["O₂ gas at 1000 K and 1 bar", "solid PbO from the Materials Project", "solid MgTiO₃ from the Materials Project"]}, "unpaired_electrons": {"-1": 1, "-2": 0}, "capture_of_a_carrier": {"charge_before": -1, "captures": "electron", "zero_phonon_line_eV": 2.77, "relaxation_energy_eV": 0.82, "mean_phonon_energy_meV": 44, "huang_rhys_factor": 18.6, "classical_barrier_to_nonradiative_capture_eV": 1.17, "emission_peak_if_radiative_eV": 1.95, "emission_width_at_300_K_eV": 0.54}}, "bader_charges": {"method": "Bader's partition of r²SCAN's density in our DFT code, on VASP's structures and spins, in units of e. They are usually much smaller than formal charges.", "by_the_cell's_charge": {"−2": {"guest": 1.75, "atom_that_it_replaces": 2.28, "nearest_neighbours": [{"element": "O", "count": 5, "mean_charge": -1.35, "in_the_perfect_crystal": -1.25}]}}}, "second_code": {"method": "Our DFT code repeated the stable states in r²SCAN as single points on VASP's structures and spins, with its own PAW files and its own energies of the elements. It then searched each for a lower electronic state, with the spin free and the atoms held. The structures, the band edges, any change in a larger supercell and any hydrogen-like estimate are taken from the first calculation, so those aren't checked. For a localised carrier only the closed shell at its structure was repeated, since its energy is taken from that.", "levels_above_valence_band": {"(−1/−2)": {"VASP_eV": 0.29, "dft_eV": 0.29, "difference_as_percent_of_the_gap": 0.1}}, "formation_energy_from_the_elements_in_mid_gap": {"VASP_eV": 2.72, "dft_eV": 2.88, "difference_as_percent": 6.1}, "search_by_charge": {"−2": "It found no state more than 0.05 eV lower."}}}, "HSE06": {"method": {"name": "HSE06 supercell at one k-point, with the atoms relaxed from where r²SCAN left them after a search in PBEsol, and also from where the other hybrid did, and corrected for its size, with r²SCAN's changes of energy in a larger supercell of 115 atoms", "program": "Our DFT code, after the semilocal runs in VASP 6.6.1, with our own scripts for the search, the relaxations and the size correction", "known_error": "As it's run here, against 18 measured levels of s and p elements on a site (13 in Si or Ge), this method was 0.08 eV off on average, or 9% of the gap (36% at worst), and mostly too high, where guessing mid-gap is 32% off. That passed our mark. The tests of the method as it's run here weren't blind: the calculation, and our rules for which values count, were refined after results on those cases had been seen, though nothing was fitted to them. It usually binds a localised hole less deeply than the study in r²SCAN does."}, "values": {"host_band_gap_eV": 3.12, "stable_charges": null, "transition_levels": [{"charges": "0/-2", "above_valence_band_eV": null, "below_conduction_band_eV": null}]}}, "DD-RSH-CAM": {"method": {"name": "DD-RSH-CAM supercell at one k-point, with the atoms relaxed from where r²SCAN left them after a search in PBEsol, and also from where the other hybrid did, and corrected for its size, with r²SCAN's changes of energy in a larger supercell of 115 atoms", "program": "Our DFT code, after the semilocal runs in VASP 6.6.1, with our own scripts for the search, the relaxations and the size correction", "known_error": "As it's run here, against 16 measured levels of s and p elements on a site (13 in Si or Ge), this method was 0.10 eV off on average, or 10% of the gap (42% at worst), and mostly too high, where guessing mid-gap is 31% off. That passed our mark. It gave no value for 2 more. The tests of the method as it's run here weren't blind: the calculation, and our rules for which values count, were refined after results on those cases had been seen, though nothing was fitted to them. Localised holes have come out over 1 eV too deep, which for Li in MgO is over 150% of the measured depth."}, "values": {"host_band_gap_eV": 3.86, "stable_charges": [0, -1, -2], "further_charges_may_be_stable": true, "transition_levels": [{"charges": "0/-1", "above_valence_band_eV": 0.41, "below_conduction_band_eV": 3.45, "doubt": "Its hole may be widely spread, which in so small a cell makes it too deep"}, {"charges": "-1/-2", "above_valence_band_eV": 0.67, "below_conduction_band_eV": 3.19}], "capture_of_a_carrier": {"charge_before": -1, "captures": "electron", "zero_phonon_line_eV": 3.19, "relaxation_energy_eV": 1.06, "mean_phonon_energy_meV": 42, "huang_rhys_factor": 25.5, "classical_barrier_to_nonradiative_capture_eV": 1.07, "emission_peak_if_radiative_eV": 2.13, "emission_width_at_300_K_eV": 0.61}}}}, "formation_energy_from_the_elements_in_mid_gap": {"about": "The guest comes from its element at 0 K, and any atom that it replaces returns to its own, so no compound limits their chemical potentials. The Fermi level is in the middle of HSE06's gap, and each method has its own lowest charge there. The elements have r²SCAN's structures and magnetic orders in each method, but for weak moments and moves worth under 0.05 eV, and any change that r²SCAN found in a larger supercell is added in each. Unless it's noted otherwise, the r²SCAN and rev-vdW-DF2 values are VASP's, shifted by our DFT code's difference from it on single points in r²SCAN. The HSE06 value comes from the same code and supercells as its levels, with no dispersion forces. The rev-vdW-DF2 value comes from single points in VASP on r²SCAN's structures and spins, at each charge within 0.5 eV of the lowest in r²SCAN. HSE06's and rev-vdW-DF2's formation energies haven't been checked against measurements. HSE06's value rests on elemental Ti, and a hybrid is poorly suited to a metal with partly filled d bands.", "r²SCAN": {"program": "VASP, shifted towards our DFT code", "charge": -2, "energy_eV": 2.88}, "HSE06": {"program": "our DFT code", "charge": -2, "energy_eV": 3.09, "by_charge_with_fermi_level_at_valence_band_top_eV": {"−2": 6.21}}, "rev-vdW-DF2": {"program": "VASP, shifted towards our DFT code", "charge": -2, "energy_eV": 2.55}, "agreement": {"on_the_sign": "they agree", "spread_eV": 0.54, "spread_as_percent_of_the_mean_size": 19}}, "explaining_quantities": {"about": "These are for the first supercell, and the charges that came out stable, except those whose energy is only an estimate. Each functional relaxes from the last one's structure, and stops once it's predicted to gain under 8 meV more (16 in r²SCAN, after its first step), so distances may be a few hundredths of an Å off its own minimum, or still the last one's. One k-point can split bonds that should be equal, by as much as 6% for a soft centre in a narrow gap, and so a splitting of that size doesn't show a real distortion. A guest's move off its site may be false too. Orbitals are Kohn–Sham ones at the supercell's one k-point, which misses the band edges, and count from that functional's own valence-band top with no correction for the cell's charge, so they aren't transition levels. The nearest atoms needn't all be bonded.", "host_band_edges_on_r²SCAN's_structure_with_the_mean_potentials_aligned": {"r²SCAN": {"valence_band_top_eV": 0.0, "conduction_band_bottom_eV": 2.14}, "HSE06": {"valence_band_top_eV": -0.37, "conduction_band_bottom_eV": 2.69}}, "host_static_permittivity_in_r²SCAN_principal_values": [16.8, 52.2, 52.2], "r²SCAN": {"moments_and_shares": "within VASP's atomic spheres", "nearest_atoms_of_the_replaced_atom_Å": {"O": [1.76, 1.97, 1.97, 1.97, 1.97]}, "by_charge": {"-1": {"nearest_atoms_Å": {"O": [2.01, 2.04, 2.04, 2.05, 2.06]}, "guest_off_its_site_Å": 0.03, "largest_move_of_a_host_atom_Å": 0.37, "percent_of_the_trapped_carrier_on_the_guest": 0}, "-2": {"no_atom_moved_in_this_functional": true, "nearest_atoms_Å": {"O": [1.98, 2.06, 2.06, 2.06, 2.07]}, "guest_off_its_site_Å": 0.1, "largest_move_of_a_host_atom_Å": 0.32, "the_cell's_moment_μB": 0, "highest_filled_orbital": {"eV": -0.45, "percent_on_the_guest": 0}, "lowest_empty_orbital": {"eV": 2.23, "percent_on_the_guest": 0}}}}, "HSE06": {"moments_and_shares": "Hirshfeld's and Voronoi's, in our DFT code", "nearest_atoms_of_the_replaced_atom_Å": {"O": [1.72, 1.98, 1.98, 1.98, 1.98]}, "by_charge": {"0": {"is_settled": false, "nearest_atoms_Å": {"O": [2.03, 2.05, 2.09, 2.14]}, "guest_off_its_site_Å": 0.12, "largest_move_of_a_host_atom_Å": 0.72, "the_cell's_moment_μB": 0, "highest_filled_orbital": {"eV": -0.63, "percent_on_the_guest": 0}, "lowest_empty_orbital": {"eV": 1.61, "percent_on_the_guest": 1}}, "-2": {"is_settled": false, "nearest_atoms_Å": {"O": [1.97, 2.08, 2.08, 2.08, 2.08]}, "guest_off_its_site_Å": 0.1, "largest_move_of_a_host_atom_Å": 0.35, "the_cell's_moment_μB": 0, "highest_filled_orbital": {"eV": -0.51, "percent_on_the_guest": 0}, "lowest_empty_orbital": {"eV": 3.22, "percent_on_the_guest": 0}}}}, "DD-RSH-CAM": {"moments_and_shares": "Hirshfeld's and Voronoi's, in our DFT code", "nearest_atoms_of_the_replaced_atom_Å": {"O": [1.71, 1.98, 1.98, 1.98, 1.98]}, "by_charge": {"0": {"nearest_atoms_Å": {"O": [2.01, 2.03, 2.04, 2.1, 2.17]}, "guest_off_its_site_Å": 0.13, "largest_move_of_a_host_atom_Å": 0.76, "the_cell's_moment_μB": 0, "highest_filled_orbital": {"eV": -0.62, "percent_on_the_guest": 0}, "lowest_empty_orbital": {"eV": 2.24, "percent_on_the_guest": 1}}, "-1": {"nearest_atoms_Å": {"O": [2.05, 2.06, 2.06, 2.07]}, "guest_off_its_site_Å": 0.07, "largest_move_of_a_host_atom_Å": 0.26, "the_cell's_moment_μB": 1, "moment_on_the_guest_μB": 0.01, "highest_filled_orbital": {"eV": -0.52, "percent_on_the_guest": 0}, "lowest_empty_orbital": {"eV": 1.96, "percent_on_the_guest": 1}}, "-2": {"nearest_atoms_Å": {"O": [1.96, 2.09, 2.09, 2.09, 2.1]}, "guest_off_its_site_Å": 0.12, "largest_move_of_a_host_atom_Å": 0.38, "the_cell's_moment_μB": 0, "highest_filled_orbital": {"eV": -0.49, "percent_on_the_guest": 0}, "lowest_empty_orbital": {"eV": 3.96, "percent_on_the_guest": 0}}}}}, "structure": {"host": {"relaxed_in": "r²SCAN", "relaxed_by": "our DFT code", "cell": {"a": 3.842, "c": 4.483}, "sites": [["Pb", "1a", 0, 0, 0], ["Ti", "1b", 0.5, 0.5, 0.4515], ["O", "1b", 0.5, 0.5, 0.8398], ["O", "2c", 0.5, 0, 0.3487]], "starting_structure": "a measured one from the Crystallography Open Database"}, "defect_in_r²SCAN": {"supercell_vectors_Å": [[7.685, -3.842, 4.483], [3.842, 7.685, -4.483], [-3.842, 7.685, 4.483]], "the_16_nearest_atoms_from_the_guest_by_charge_Å": {"-1": [["O", -0.17, -0.18, 1.99], ["O", -1.97, 0.02, -0.53], ["O", 0.01, -1.97, -0.52], ["O", 2.0, 0.01, -0.45], ["O", 0.03, 2.01, -0.45], ["O", 0.03, 0.03, -2.78], ["Pb", 1.9, -1.86, -2.0], ["Pb", -1.87, 1.9, -2.0], ["Pb", -1.87, -1.87, -2.04], ["Pb", 1.9, 1.91, -1.99], ["Pb", 1.9, -1.88, 2.43], ["Pb", -1.81, -1.83, 2.54], ["Pb", -1.88, 1.9, 2.43], ["Pb", 1.96, 1.96, 2.45], ["Ti", -3.79, 0.02, -0.03], ["Ti", 0.01, -3.79, -0.01]], "-2": [["O", 0.01, 0.01, 1.98], ["O", -1.99, 0.0, -0.55], ["O", 0.0, -1.99, -0.55], ["O", 1.99, 0.0, -0.54], ["O", 0.0, 2.0, -0.54], ["O", 0.01, 0.0, -2.86], ["Pb", 1.88, -1.89, -2.07], ["Pb", -1.88, 1.89, -2.07], ["Pb", 1.88, 1.89, -2.07], ["Pb", -1.89, -1.88, -2.08], ["Pb", 1.84, 1.84, 2.32], ["Pb", -1.84, -1.84, 2.33], ["Pb", -1.84, 1.85, 2.33], ["Pb", 1.86, -1.84, 2.33], ["Ti", 3.83, 0.0, -0.09], ["Ti", -3.83, 0.02, -0.1]]}}}, "notes": {"on all the methods": ["Charges from 0 to −2 were calculated, in a supercell of 60 atoms whose images lie 9.7 Å apart. There, at one mean-value k-point, away from Γ, VASP relaxed 25 defect structures with PBEsol, and then, with r²SCAN, the best at each charge that the defect held. A relaxation stops, often at its first step in the second functional, once it is predicted to gain under 4 meV more in the first or 8 meV in the second (16 after its first step), and that gain is counted. One that runs out of steps may have up to 50 meV left. The size correction (after Kumagai and Oba) uses a static permittivity of 17 to 52 by axis. Of the structures in PBEsol, 12 began from random distortions, at charges of 0, −1 and −2. Where PBEsol left other forms near the best there, the lowest few were relaxed in r²SCAN too. That stage found no clearly lower state that is counted.", "Only the nearest neighbours are listed, so longer bonds may be left out.", "Every value leaves out spin–orbit coupling, which in r²SCAN narrows the host's gap by 0.02 eV (1%).", "The host was relaxed with its symmetry kept. On a coarser k-mesh that both codes took, VASP's gap with the supercell's PAW files differs from our DFT code's in HSE06 by −0.065 eV (−2.1%), and in DD-RSH-CAM by −0.062 eV (−1.7%). The conduction-band bottom is set by our DFT code's gap, so depths below it from VASP's cells would change by as much against VASP's own.", "DD-RSH-CAM's share of exact exchange comes from the electronic permittivity in r²SCAN, and wasn't made self-consistent. Fitted to the screening in the random-phase approximation on r²SCAN's bands, its inverse range is 1.40 Å⁻¹.", "The search can still miss a lower structure. In 91 settled defects of a random sample, twelve further random starting structures at each charge that they held lowered the least energy at some Fermi level by over 0.1 eV in 11, in r²SCAN's first supercell. The median of those falls was 0.4 eV (17% of the gap), and the largest 1.9 eV. Counting unstable charges too, 27 of 424 states fell by over 0.1 eV. This record's values include no such further random structures.", "To scale any error here, 0.1 eV is 3.3% of this crystal's gap in HSE06. The tests and other runs of ours that the methods' notes cite mostly used earlier builds of the programs."], "on r²SCAN": ["Aligned by the mean electrostatic potential, HSE06's valence-band top lies 0.37 eV below r²SCAN's, and its conduction-band bottom 0.55 eV above r²SCAN's, whose gap is 2.14 eV with the supercell's settings. Unless it is said below, a deep level stays put while those edges move, so its depth changes by that edge's shift.", "With r²SCAN, VASP also relaxed the states that are stable or nearly so in a larger supercell, of 115 atoms whose images lie 12.2 Å apart, and corrected them likewise. That changed their energies by −0.03 eV at −1 with the hole trapped and +0.05 eV at −2. The results include those changes, while the structures and the relaxation that follows a capture are the first cell's. Any other charge takes the change of the nearest one that was repeated without a trapped carrier. Counting from the valence-band top, the first cell alone gave (0/−1) not settled; (−1/−2) at 0.21 eV.", "The level (0/−1) isn't given: a further hole may well be held like the one before it, but this method can't show how deeply. At the level (−1/−2) the hole is localised on and around one O (one with 1 Mg, 4 Pb and 1 Ti neighbours). Its energy is taken from the orbital that it empties, in the distorted cell with that orbital filled, since r²SCAN would spread it out, and moves with the valence-band top from r²SCAN to HSE06. It isn't known whether the defect can turn positive.", "At a charge of −2, it has 5 O at 1.98 to 2.07 Å, where Ti had 5 O at 1.74 to 1.98 Å. At a charge of −1 the defect has the localised hole. 39% of its orbital is on one O, with 23% on one Pb nearby. The O's bond to Mg, of 1.98 Å, lengthens by 0.02 Å, its bond to Ti, of 2.34 Å, lengthens by 0.15 Å, and its 4 bonds to Pb, of 2.61 to 2.64 Å, change by between −0.25 and +0.44 Å. The O moves 0.32 Å relative to those neighbours.", "At a charge of −1 the defect can capture an electron from the conduction-band bottom, which frees 2.77 eV. The atoms then move, by 3.7 amu^½ Å in mass-weighted distance, and give 0.82 eV to phonons, so the emission peaks at 1.95 eV. Of that relaxation, 0.32 eV is the correction for the cell's size, mostly for the ions' polarisation beyond it. The motion and its forces are only those within the cell. By the forces that set off that motion, the phonons' mean energy is 44 meV, and so the Huang–Rhys factor is 19. That makes the band 0.45 eV wide at half its height in the cold, and 0.54 eV at 300 K. The two states' parabolas cross 1.2 eV up, which is the classical barrier to capture without light. Any error in HSE06's gap passes into these energies. Stiff modes rule the phonons' mean energy, so the Huang–Rhys factor is a lower bound. In our tests of an earlier version of this method in GaN, emission peaks were 0.15 to 0.9 eV too low, or 4 to 26% of its gap.", "These further numbers aren't settled. A state at a charge of 0 isn't counted, since this method can't put a further, loosely held hole on the same footing as the trapped first one. If it is counted, then by r²SCAN's own states, at 0, −1 and −2, without the trapped one, (0/−2) lies 0.25 eV above the valence-band top, and the metastable (0/−1) lies 0.72 eV above the valence-band top. A carrier in a wide orbital is counted from its band edge there, and moves with it from r²SCAN to HSE06. The energy of so spread a hole depends on the cell. At its one k-point, the perfect crystal's highest filled level lies 0.51 eV below the valence-band top.", "These numbers aren't settled, and are only for information. With the Fermi level at the valence-band top, the formation energy came out at 2.48 eV or less at a charge of 0. A bound isn't a run's energy, but that of the next charge with a weakly bound carrier added.", "O₂ is taken as no richer than at 1000 K and 1 bar, and all else is at 0 K. With the Fermi level less than 1.67 eV below the conduction-band bottom its energy is below zero, so it would form until it had pushed the Fermi level back.", "In such a compound of Pb and Ti, HSE06's gap may be too wide as well as too narrow, and the levels' depths err with it. The edges' error also passes into the formation energies of charged states, and of those with a shallow or localised carrier.", "The chemical potentials rest on energies at 0 K in r²SCAN, by our DFT code, of the elements, the host and any competing phases, each relaxed within its symmetry and searched for lower magnetic states in small cells. Those phases were picked from lists of known and predicted crystals by earlier calculations and learned potentials' estimates, so one may have been missed. Unmeasured cells that seem to be only the host with a little of the guest weren't counted."], "on HSE06": ["Our DFT code then relaxed the perfect cell and five of the defect's structures in HSE06, on the same lattice. The perfect cell's atoms moved by up to 0.04 Å, which gained 0.22 eV, and the defect's structures were given the same moves beforehand. The valence-band top and the gap of 3.12 eV are HSE06's by our DFT code for the crystal's own cell, whose atoms were relaxed likewise, but on a k-mesh and with its symmetry kept. That widened the gap by 0.06 eV.", "A carrier that is widely spread in r²SCAN isn't shown to be localised in the hybrid. In so small a cell such a hole's exchange with itself and the size correction tend to make its level too deep, and it may really be shallow. The levels beside a charge of 0 aren't settled.", "At each structure's end our DFT code searched for a lower electronic state, with the net spin free. The atoms were held in that search, so it can miss a state that is lower only once they have moved. For the states that count it found none more than 0.03 eV lower.", "At a charge of −1 the defect was also relaxed from the structure and spin that it has in DD-RSH-CAM, which gave no clearly lower state that it holds tightly.", "With r²SCAN, VASP also relaxed the states that are stable or nearly so in a larger supercell, of 115 atoms whose images lie 12.2 Å apart, and corrected them likewise. That changed their energies by −0.03 eV at −1 and +0.05 eV at −2. HSE06 wasn't run in that cell, and its energies at those charges are given the same changes. Any other charge takes the change of the nearest one that was repeated without a trapped carrier. Where its own hole is spread and not trapped, that state takes the change of the one without it.", "As the Fermi level rises through the gap, the defect's charge seems to go from 0 to −2. (0/−2) isn't settled, and came out 0.24 eV above the valence-band top and 2.87 eV below the conduction-band bottom. It takes more than one electron at once (negative U), and there the charge −1 lies 0.10 eV higher. No positive state was found to be stable in the gap.", "Counting from the valence-band top, the study from r²SCAN's energies, in HSE06's gap of 3.06 eV on r²SCAN's structure, has (0/−1) not settled; (−1/−2) at 0.29 eV. That study's energy at a charge of −1 isn't plain r²SCAN's, whose self-interaction tends to spread a carrier. The trapped hole's energy is taken from its orbital, as calculated in the same structure without that carrier.", "At a charge of −2, it has 5 O at 1.97 to 2.08 Å, where Ti had 5 O at 1.70 to 1.98 Å.", "The defect's own relaxation in HSE06 gained 0.09 eV at 0, 0.02 eV at −1 and 0.02 eV at −2.", "The following capture's numbers are only for information, and aren't settled, since one of its two states isn't counted as stable. At a charge of 0 the defect can capture an electron from the conduction-band bottom, which frees 2.77 eV. The atoms then move, by 5.2 amu^½ Å in mass-weighted distance, and give 1.27 eV to phonons, so the emission peaks at 1.50 eV. Of that relaxation, 0.22 eV is the correction for the cell's size, mostly for the ions' polarisation beyond it. The motion and its forces are only those within the cell. By the forces that set off that motion, the phonons' mean energy is 52 meV, and so the Huang–Rhys factor is 25. That makes the band 0.60 eV wide at half its height in the cold, and 0.69 eV at 300 K. The two states' parabolas cross 0.44 eV up, which is the classical barrier to capture without light. Any error in HSE06's gap passes into these energies. This capture is at the level (0/−1), 0.34 eV above the valence-band top and 2.77 eV below the conduction-band bottom. That isn't among the levels above, since the state at a charge of −1 misses being stable by 0.10 eV where it comes nearest. In that state, with one unpaired electron and 50% of the atoms' spin on one O, it has 5 O at 2.00 to 2.08 Å, where Ti had 5 O at 1.70 to 1.98 Å.", "No run was made at a positive charge, since the search stops where PBEsol shows no level of the defect's own for more holes, so such a state isn't ruled out.", "In such a compound of Pb and Ti, HSE06's gap may be too wide as well as too narrow, and the levels' depths err with it.", "This Mg has no valence electron left to give once the defect's charge is −2, so at 0 the further holes are on the host's atoms."], "on DD-RSH-CAM": ["Our DFT code then relaxed the perfect cell and five of the defect's structures in DD-RSH-CAM, on the same lattice. The perfect cell's atoms moved by up to 0.05 Å, which gained 0.43 eV, and the defect's structures were given the same moves beforehand. The valence-band top and the gap of 3.86 eV are DD-RSH-CAM's by our DFT code for the crystal's own cell, whose atoms were relaxed likewise, but on a k-mesh and with its symmetry kept. That widened the gap by 0.10 eV. DD-RSH-CAM's share of exact exchange falls from 100% at short range to 17% at long range, which is the inverse of the crystal's electronic permittivity, and is half way between at 0.3 Å. Where a band edge is made of d levels whose shell isn't full, DD-RSH-CAM's gap can be far too wide: by 1 to 3 eV in the monoxides from MnO to NiO (Liu et al., 2020, J. Phys.: Condens. Matter 32, 015502). In our tests it is 0.7 eV too wide in TiO₂, whose shell is empty, and in LiCoO₂, whose cobalt has no moment, it is 6.5 eV where HSE06 gives 4.2.", "A carrier that is widely spread in r²SCAN isn't shown to be localised in the hybrid. In so small a cell such a hole's exchange with itself and the size correction tend to make its level too deep, and it may really be shallow.", "At each structure's end our DFT code searched for a lower electronic state, with the net spin free. The atoms were held in that search, so it can miss a state that is lower only once they have moved. For the states that count it found none more than 0.03 eV lower.", "At a charge of −1 the defect was also relaxed from the structure and spin that it has in HSE06, which gave no clearly lower state that it holds tightly.", "With r²SCAN, VASP also relaxed the states that are stable or nearly so in a larger supercell, of 115 atoms whose images lie 12.2 Å apart, and corrected them likewise. That changed their energies by −0.03 eV at −1 and +0.05 eV at −2. DD-RSH-CAM wasn't run in that cell, and its energies at those charges are given the same changes. Any other charge takes the change of the nearest one that was repeated without a trapped carrier. Where its own hole is spread and not trapped, that state takes the change of the one without it.", "As the Fermi level rises through the gap, the defect's charge goes from 0 to −1, then −2. (0/−1) lies 0.41 eV above the valence-band top and 3.45 eV below the conduction-band bottom. (−1/−2) lies 0.67 eV above the valence-band top and 3.19 eV below the conduction-band bottom. No positive state was found to be stable in the gap.", "Counting from the valence-band top, the study from r²SCAN's energies, in HSE06's gap of 3.1 eV, has (0/−1) not settled; (−1/−2) at 0.29 eV. That puts (−1/−2) 2.77 eV below HSE06's conduction-band bottom. That study's energy at a charge of −1 isn't plain r²SCAN's, whose self-interaction tends to spread a carrier. The trapped hole's energy is taken from its orbital, as calculated in the same structure without that carrier.", "At a charge of −2, it has 5 O at 1.96 to 2.10 Å, where Ti had 5 O at 1.69 to 1.98 Å. At a charge of 0, it has 5 O at 2.01 to 2.17 Å, where Ti had 5 O at 1.69 to 1.98 Å, and one O atom has moved 0.8 Å off its site.", "The defect's own relaxation in DD-RSH-CAM gained 0.17 eV at 0, 0.12 eV at −1 and 0.04 eV at −2.", "At a charge of −1 the defect can capture an electron from the conduction-band bottom, which frees 3.19 eV. The atoms then move, by 4.3 amu^½ Å in mass-weighted distance, and give 1.06 eV to phonons, so the emission peaks at 2.13 eV. Of that relaxation, 0.36 eV is the correction for the cell's size, mostly for the ions' polarisation beyond it. The motion and its forces are only those within the cell. By the forces that set off that motion, the phonons' mean energy is 42 meV, and so the Huang–Rhys factor is 25. That makes the band 0.50 eV wide at half its height in the cold, and 0.61 eV at 300 K. The two states' parabolas cross 1.1 eV up, which is the classical barrier to capture without light. Any error in DD-RSH-CAM's gap passes into these energies. Stiff modes rule the phonons' mean energy, so the Huang–Rhys factor is a lower bound. This hybrid's light, as it's calculated here, wasn't checked against measurement.", "No run was made at a positive charge, since the search stops where PBEsol shows no level of the defect's own for more holes, so such a state isn't ruled out.", "The search can miss holes that are trapped on separate anions, and the hybrid was given a further start for them only where its notes say so, on one choice of atoms. So a state with several holes may lie lower than any here, by some tenths of an eV or more, which would move or add levels on the valence band's side.", "This Mg has no valence electron left to give once the defect's charge is −2, so at 0 the further holes are on the host's atoms."]}, "run_times": ["HSE06 single point, with a search for lower states, in our DFT code, 2 runs (60 atoms): 381 to 646 s each on 8 vCPUs (Intel Xeon).", "HSE06 relaxation, with a search for lower states, in our DFT code, 7 runs (60 atoms): 222 to 2,085 s each on 8 vCPUs (AMD EPYC, Intel Xeon).", "HSE06 band edges of the host in our DFT code (5 atoms): 8 s on 16 vCPUs (AMD EPYC).", "HSE06 relaxation of the host's own cell in our DFT code (5 atoms): 46 s on 8 vCPUs (Intel Xeon).", "HSE06 band edges of the host in our DFT code (5 atoms): 23 s on 8 vCPUs (Intel Xeon).", "DD-RSH-CAM single point, with a search for lower states, in our DFT code, 2 runs (60 atoms): 174 to 418 s each on 8 vCPUs (AMD EPYC).", "DD-RSH-CAM relaxation, with a search for lower states, in our DFT code, 6 runs (60 atoms): 459 to 3,122 s each on 8 vCPUs (AMD EPYC, Intel Xeon).", "DD-RSH-CAM band edges of the host in our DFT code (5 atoms): 13 s on 16 vCPUs (AMD EPYC).", "DD-RSH-CAM relaxation of the host's own cell in our DFT code (5 atoms): 74 s on 8 vCPUs (Intel Xeon).", "DD-RSH-CAM band edges of the host in our DFT code (5 atoms): 29 s on 8 vCPUs (AMD EPYC).", "HSE06 single point of a reference in our DFT code, 2 runs (2 atoms): 24 to 37 s each on 8 vCPUs (AMD EPYC).", "r²SCAN single point, with a search for lower states, in our DFT code, 3 runs (60 atoms): 53 to 54 s each on 8 vCPUs (Intel Xeon).", "r²SCAN single point of a reference in our DFT code, 2 runs (2 atoms): 4 to 6 s each on 8 vCPUs (AMD EPYC)."]}